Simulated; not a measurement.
{"formula": "TiRhPtIn", "space_group": "I-4m2", "property": "optical response and colour of a metal", "method": {"name": "r²SCAN", "program": "dft", "known_error": "In our tests on 21 metals, its reflectance near 633 nm missed the measured one by 4 percentage points in the median, but by 19 to 28 in copper, TiN and AuAl₂, and in an earlier test by 38 in VN."}, "notes": ["The spectrum is that of independent particles, without local fields or spin–orbit coupling. The free electrons' damping isn't calculated, but taken as 0.1 eV. The transitions between bands are smeared by 0.1 eV, and their lifetimes, which would smooth peaks and dips, are left out.", "A reflectance is a flat surface's at normal incidence, and the colour is that of its mirror reflection in daylight. They and ε are means over polarisations. The film is free-standing and has that mean ε, and the sunlight is AM1.5G. The sphere is far smaller than the wavelength, and a value for a range is a mean over photon energy. The dip is the lowest clear local minimum from 390 to 750 nm, and its place is only rough.", "The lowest plasmon is taken as the first energy at which ε₁ rises through zero with an ε₂ under 2, or under 5 if that zero is sharp. The strongest peak of energy loss can lie far higher. Over 8 eV ε₁ often grazes zero, so the plasmon can be many eV wide, and another zero could have counted. Its energy hasn't been tested against measurement."], "structure": {"cell": {"a": 4.113, "c": 7.495}, "sites": [["Ti", "2a", 0, 0, 0], ["Rh", "2c", 0, 0.5, 0.25], ["Pt", "2d", 0, 0.5, 0.75], ["In", "2b", 0, 0, 0.5]], "relaxed_in": "r²SCAN", "starting_structure": "a calculated one from the Alexandria database"}, "values": {"unscreened_plasma_energy_of_free_electrons_eV": 2.38, "least_unscreened_plasma_energy_over_polarisations_eV": 1.83, "polarisation_of_plasmon_and_onset": "along c", "lowest_plasmon_eV": 12.47, "interband_onset_eV": null, "reflectance_percent": {"450 nm": 55, "550 nm": 54, "633 nm": 55, "650 nm": 55}, "permittivity_at_633_nm": {"ε1": 14, "ε2": 30}, "dip_in_reflectance": {"wavelength_nm": 490, "reflectance_percent": 50}, "interband_ε2": {"0.5 eV": 46, "0.75 eV": 34, "1 eV": 28, "1.25 eV": 24, "1.5 eV": 19, "2 eV": 30, "3 eV": 26, "5 eV": 7.8}, "colour_CIELAB": {"L*": 78, "a*": 3, "b*": 0, "C*": 3}, "sunlight_absorbed_by_an_opaque_piece_percent": 46, "daylight_through_a_10_nm_film_percent": 17, "width_of_hyperbolic_range_eV": 0.0, "absorption_of_a_small_sphere_in_water_um2_per_um3": {"400 to 700 nm": 8.6, "700 to 1350 nm": 4.0}, "mean_interband_ε2_from_800_to_2500_nm": 29}, "ground_state": {"method": "r²SCAN", "program": "dft", "energy_above_hull_meV_per_atom": 25, "magnetic_order": "none"}, "notes_on_the_results": {"notes": ["The free electrons' plasma energy is 2.38 eV (1.8 across c and 3.2 along c). The plasmon is given for light polarised along c, where the crystal conducts best. That polarisation's ε₁ first rises through zero at 0.91 eV, but with an ε₂ of 34 that is too damped to count as a plasmon. The lowest zero that is sharp, or has little loss, is the plasmon at 12.47 eV.", "Up to 8 eV, the mean ε₂ of the transitions between bands has local peaks of 30 at 2.0 eV and 28 at 2.9 eV. For light polarised along c, the ε₂ of the transitions between bands is already over 1 at 0.3 eV, the lowest energy that is looked at, so no onset is given. A clear window, in which it stays under 1 just above the plasmon, is looked for only where the plasmon lies under 5 eV.", "At 633 nm, depending on the polarisation, it reflects 58% across c and 50% along c, a contrast of 8 points.", "Between 0.5 and 5 eV, a small sphere of it in water absorbs with its most prominent peak at 1.49 eV, where its cross-section for each volume is 5.4 μm² per μm³ and ε is 3.2 + 15i for the polarisation that absorbs most. By 5 eV that cross-section has risen further, to 69. The sphere's plasmon needs ε₁ near −3.5 and a small ε₂.", "From 0.3 eV, the lowest energy that is looked at, to 0.91 eV, ε₁ is negative for one polarisation and positive for another, and that is the widest of several such stretches. But to count as hyperbolic it has to be larger in size than ε₂ in both, and no such range is 0.05 eV wide. Within that stretch it comes nearest at 0.52 eV, where ε is 25 + 40i across c and −26 + 66i along c."]}, "run_times": {"this_property": ["r²SCAN single point with independent-particle optics (4 atoms, 972 k-points, 486-point k-mesh for the optics, 66 bands, k·p interpolation between the k-points): 43 s on 4 vCPUs (AMD EPYC)."]}}